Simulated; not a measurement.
{"formula": "CdZnSi2As4", "space_group": "I-4", "property": "surface energy and band edges", "of": {"face": "(0 0 1)", "terminations": ["CdSi, with 2 As at 1.43 Å beneath it as cut", "2 As, with ZnSi at 1.32 Å beneath it as cut"]}, "method": {"name": "r²SCAN on a slab", "program": "dft"}, "notes": ["The cut breaks 6.0 Cd–As (2.61 Å) and 6.0 Si–As (2.36 Å) bonds per nm², for the two new faces together.", "The slab's two sides differ, so its energy and stress are their means, and any pair of numbers is in the order of the terminations.", "The slab is bare and stoichiometric. A learned potential (PET-OMat) chose its cut.", "The remaining notes are on the crystal's structure and ground state.", "The gap in r²SCAN is typically 20 to 30% too narrow, by our tests."], "caution": "Some of these results are doubtful; see the notes after them.", "values": {"mean_surface_energy_J_per_m2": null, "ionisation_energy_eV": null, "electron_affinity_eV": null}, "structure": {"cell": {"a": 5.754, "c": 10.965}, "sites": [["Cd", "2a", 0, 0, 0], ["Zn", "2c", 0, 0.5, 0.25], ["Si", "2b", 0, 0, 0.5], ["Si", "2d", 0, 0.5, 0.75], ["As", "8g", 0.2232, 0.2391, 0.63]], "relaxed_in": "r²SCAN", "starting_structure": "a calculated one from the Open Quantum Materials Database", "slab": {"atoms": 64, "thickness_A": 21.9, "surface_cell": {"a": 8.14, "b": 8.14, "gamma": 90.0}}}, "ground_state": {"method": "r²SCAN", "program": "dft", "energy_above_hull_meV_per_atom": 12, "magnetic_order": "none"}, "notes_on_the_results": {"notes": ["As cut, the slab has an electric field inside, from a polar cut or from charge that passes between its sides, and it wasn't relaxed. Another termination of this face needn't have one. Such a field tilts a slab's levels, and makes its energy depend on its thickness. So its figures are unreliable, and none is given as a value."], "on_the_method": {"known_error": "None applies, since it gives no value."}}, "run_times": {"this_property": ["The learned potential PET-OMat, first guess at the structure, which DFT may not use (8 atoms): 8 s on 4 vCPUs (Intel Xeon).", "The learned potential PET-OMat, screening and relaxations of candidate slabs, 4 runs (at most 128 atoms): from 57 s (1 face) to 4.9 min (14 faces) on 16 vCPUs (AMD EPYC), summing to 9.0 min.", "r²SCAN single point, 20 runs: from 17 s (16 atoms, 105 k-points) to 2.6 min (64 atoms, 49 k-points, cell with vacuum) on 16 vCPUs (AMD EPYC), summing to 18 min.", "r²SCAN single point, 9 runs: from 10 s (8 atoms, 54 k-points) to 51 s (32 atoms, 8 k-points, cell with vacuum) on 4 vCPUs (AMD EPYC), summing to 3.8 min.", "r²SCAN relaxation in a fixed cell, 8 runs (cell with vacuum): from 23 s (32 atoms, 6 k-points, 5 steps) to 95 s (64 atoms, 8 k-points, 7 steps) on 16 vCPUs (AMD EPYC), summing to 6.8 min.", "r²SCAN single point with band energies, 4 runs (cell with vacuum): from 61 s (40 atoms, 9 k-points, bands at 20 k-points) to 3.1 min (64 atoms, 15 k-points, bands at 22 k-points) on 16 vCPUs (AMD EPYC), summing to 8.3 min.", "r²SCAN single point with band energies, 2 runs (8 atoms, bands at 1 k-point): 8 s (75 k-points) and 8 s (4×4×4 k-mesh) on 4 vCPUs (AMD EPYC).", "HSE06 single point with band energies (8 atoms, 75 k-points, bands at 4 k-points): 33 s on 16 vCPUs (AMD EPYC).", "HSE06 single point, 4 runs (cell with vacuum): from 27 s (24 atoms, 4 k-points) to 3.4 min (48 atoms, 6 k-points) on 16 vCPUs (AMD EPYC), summing to 8.7 min.", "Together these used 14 vCPU-hours.", "These runs were for 7 cuts of its faces together."]}}